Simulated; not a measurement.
{"material": "amorphous SiO₂/largely crystalline HfO₂ with an oxide layer of 75% Pm and 25% Ce", "family": "dipole layers between amorphous silica and largely crystalline hafnia", "design": {"dopant": "Ce", "codopant": "Pm", "share": 75}, "added_cations_1e14_per_cm2": {"Ce": 1.81, "Pm": 5.44}, "method": "Learned potentials made this structure. NEP89 quenched the two films, and PET-MAD relaxed them, and then, with every mass set to 25 u, melted the middle of the stack at 5000 K, held it at 3200 K for 4.5 ps, cooled it to 1400 K in 9 ps and then to 100 K, and relaxed it. r²SCAN in our DFT code at 500 eV (PAW, Γ point, dipole correction) then relaxed it for up to 12 steps, towards 0.12 eV/Å. Atoms tagged 0 stayed where the potentials put them, and those tagged 2 moved as one body. The undoped stacks' and crystalline oxides' values were calculated beforehand in our DFT code, with the same PAW files. A threshold shift is the vacuum step of a blank, which is the same stack with a layer of HfO₂, less this stack's. The learned potential is poor for open 4f shells, so it melted La in place of Pm, and only the DFT relaxation tells the two apart. There Pm is trivalent, with its 4f electrons held in the core, so their levels are left out of the gap.", "check_against_measurements": "This method missed its check: for six elements, differences between mean shifts were 0.32 V off, where 0.25 was allowed and predicting no change gives 0.44. That supports a large change's direction, and not its size. The other quantities are unchecked. No measured shift was compared for Ce. No measured shift was compared for Pm.", "limits": "There is no silicon channel, gate metal or fixed charge, and the layer was put at the interface by hand. The potentials have no explicit long-range electrostatics. PET-MAD's energies favour large dipoles more than r²SCAN's do, so it probably exaggerates differences between layers. The slab's free faces can set its gap. The melt's height is fixed by an assumed volume for each oxide, which the added thickness mostly repeats.", "note": "This is one small glass. Its step scatters from glass to glass by 0.6 to 1.2 V, depending on the layer, so only the mean of many is a prediction. A state's shares are as our DFT code divides it among the atoms, and another division would give other shares.", "caution": "Some of these results are doubtful; see the notes after them.", "zero_of_the_shifts": "The blank only adds HfO₂ to HfO₂, which should shift nothing, yet its vacuum step lies 0.26 ± 0.05 V from that of the stack with no layer, for an unknown cause. So the zero of these shifts is unsure by about that much, and those from the blank were mostly more negative than the measured ones.", "threshold_shift_of_all_cells_V": {"mean": -0.546, "standard_error": 0.064, "cells": 127, "mean_from_the_stack_with_no_layer": -0.279}, "r2SCAN": {"vacuum_step_hafnia_less_silica_eV": -1.159, "slab_gap_eV": 1.049, "highest_filled_state_shares": {"O": 0.94, "Si": 0.01, "Hf": 0.04, "Ce": 0.01, "Pm": 0.01}, "lowest_empty_state_shares": {"O": 0.03, "Si": 0.0, "Hf": 0.0, "Ce": 0.97, "Pm": 0.0}, "threshold_shift_V": -0.501, "largest_force_left_eV_per_angstrom": 0.114, "dopants": {"Ce": {"effective_coordination_number": 4.93, "oxygen_bond_angstrom": 2.233, "share_of_its_oxygens_on_Si": 0.56, "share_of_its_oxygens_on_Hf": 0.44}, "Pm": {"effective_coordination_number": 5.28, "oxygen_bond_angstrom": 2.379, "share_of_its_oxygens_on_Si": 0.35, "share_of_its_oxygens_on_Hf": 0.71}}, "Si_O_Si_bridges": 41, "oxygens_on_one_Si": 14, "O_O_bonds": 0}, "structure_from_the_learned_potentials": {"cell_angstrom": [10.5, 10.5, 29.0], "elements": "O O O O O O Si O O O O Si O Si O O O O O O Si Si O O O Si O O Si Si O O Si O O O Si Si O O O Si O Si O Si O O O O O Si Si Si O O Si Si O Si O Si O Si O O O Si O O O Si O Hf Hf O O Hf O Hf Hf O O Hf O O Hf O O O O O Hf Hf Hf O O O O O O Hf O Hf O O O Hf O Hf O Hf Hf Hf O O Hf O O O O O O Hf O O O O O O O O Hf O O O Hf Hf O O Hf Hf O O Ce O O O Pm O O O Pm O Pm O Ce O O Pm O O Pm Pm O", "tags": "011100101001001010101011100101000010110010110100011001110010010011011101122211221122222221111111222122221222111221111121211112221121122121222111111111111111111111111", "positions_angstrom": [[5.513, 0.102, 5.322], [9.369, 0.8, 9.576], [5.678, 3.741, 16.277], [5.96, 6.998, 10.358], [1.048, 9.253, 6.086], [4.401, 6.578, 8.21], [4.357, 3.161, 9.39], [0.268, 1.223, 5.281], [3.592, 3.381, 13.077], [9.171, 1.807, 7.267], [7.974, 6.078, 5.153], [4.867, 3.971, 12.358], [6.774, 4.021, 6.131], [9.333, 6.546, 7.895], [7.734, 2.907, 9.801], [2.059, 8.61, 8.399], [1.624, 7.575, 10.748], [5.366, 3.629, 8.213], [9.372, 6.516, 9.461], [2.837, 3.448, 8.772], [5.073, 7.685, 9.18], [8.251, 4.642, 5.931], [4.802, 3.976, 10.704], [10.164, 6.245, 12.07], [3.67, 1.584, 17.686], [6.03, 10.327, 8.336], [4.247, 4.987, 6.168], [6.67, 0.287, 9.763], [10.263, 1.562, 8.42], [2.404, 8.734, 9.953], [8.074, 7.434, 7.34], [4.642, 2.486, 5.914], [9.298, 1.867, 5.647], [9.106, 3.44, 5.209], [9.03, 3.445, 12.673], [2.879, 0.58, 5.821], [7.919, 1.376, 10.123], [1.183, 6.253, 11.586], [4.71, 0.629, 7.795], [7.489, 8.835, 5.226], [10.456, 0.508, 13.899], [4.408, 0.924, 6.205], [7.457, 6.45, 12.323], [3.063, 1.018, 10.971], [7.22, 0.104, 7.283], [8.905, 0.131, 14.234], [5.75, 8.758, 8.099], [9.016, 5.047, 7.321], [2.831, 7.26, 6.265], [1.956, 2.273, 11.069], [2.167, 10.258, 10.443], [1.318, 0.357, 6.201], [1.547, 7.996, 6.992], [1.632, 3.429, 9.907], [2.111, 6.271, 12.939], [1.405, 4.841, 10.696], [7.268, 7.373, 5.906], [4.265, 6.544, 6.588], [7.754, 1.244, 11.78], [5.257, 3.793, 6.6], [1.049, 0.831, 7.738], [5.925, 6.82, 12.032], [5.643, 7.14, 5.946], [7.098, 10.354, 5.671], [4.2, 1.631, 9.968], [4.013, 8.53, 10.073], [0.276, 7.023, 7.274], [7.795, 2.491, 12.917], [0.474, 5.525, 14.79], [0.284, 2.959, 9.134], [8.124, 0.929, 5.009], [1.587, 6.675, 14.458], [2.066, 10.153, 20.202], [0.467, 1.871, 23.56], [0.468, 7.126, 23.559], [5.72, 3.024, 23.982], [5.83, 9.789, 20.305], [8.761, 8.566, 17.297], [9.221, 8.275, 23.983], [9.218, 9.71, 22.455], [0.296, 0.521, 19.699], [8.915, 1.944, 19.585], [2.213, 8.273, 23.985], [7.467, 7.127, 23.564], [7.467, 0.621, 21.974], [3.967, 0.621, 21.972], [2.218, 4.46, 22.462], [5.718, 8.275, 23.991], [9.218, 5.833, 23.932], [6.31, 2.017, 19.111], [7.344, 9.928, 18.118], [1.775, 1.258, 15.737], [6.971, 5.994, 16.73], [4.114, 4.943, 16.33], [9.875, 4.9, 16.416], [9.237, 4.617, 20.347], [7.471, 3.348, 22.167], [3.968, 5.872, 21.977], [0.471, 5.864, 21.979], [1.382, 2.057, 19.072], [0.469, 3.338, 22.17], [3.967, 7.123, 23.563], [5.715, 0.583, 23.929], [2.217, 9.708, 22.453], [7.459, 7.871, 15.934], [0.468, 8.588, 22.16], [2.22, 5.831, 23.933], [5.719, 4.464, 22.458], [5.42, 8.171, 12.821], [5.884, 8.296, 18.909], [0.093, 3.097, 15.936], [5.717, 9.712, 22.459], [9.221, 4.462, 22.461], [7.491, 0.471, 19.814], [7.537, 7.268, 18.418], [8.093, 4.483, 17.789], [1.799, 2.801, 17.172], [2.363, 4.472, 20.4], [2.216, 3.02, 23.99], [9.87, 6.97, 16.945], [3.968, 3.346, 22.173], [9.2, 9.939, 15.723], [0.628, 4.466, 17.995], [4.126, 5.492, 19.662], [5.74, 4.432, 20.264], [9.217, 0.581, 23.927], [3.969, 8.595, 22.174], [0.467, 0.614, 21.975], [0.8, 8.12, 14.461], [9.192, 9.867, 20.291], [7.467, 5.874, 21.979], [8.236, 5.333, 15.3], [7.681, 3.64, 19.501], [9.218, 3.023, 23.987], [5.716, 5.833, 23.932], [4.236, 7.486, 19.727], [7.468, 1.877, 23.556], [0.624, 5.292, 19.791], [7.467, 8.595, 22.172], [2.216, 0.578, 23.926], [3.967, 1.873, 23.558], [0.887, 10.035, 15.624], [1.391, 6.953, 19.301], [5.217, 6.024, 17.938], [4.558, 8.312, 15.308], [3.858, 0.534, 12.284], [5.405, 10.354, 14.74], [2.63, 9.173, 16.058], [1.375, 2.884, 13.887], [2.863, 6.569, 15.47], [0.316, 9.911, 17.823], [4.837, 8.942, 17.412], [8.53, 4.932, 10.765], [5.42, 6.332, 15.42], [5.622, 1.52, 16.636], [6.286, 3.152, 12.816], [5.902, 10.34, 12.72], [7.898, 1.491, 14.257], [2.71, 3.738, 15.628], [2.479, 8.646, 18.409], [3.372, 4.266, 18.131], [8.103, 9.524, 13.369], [8.937, 7.192, 13.945], [3.667, 1.906, 19.879], [5.041, 5.581, 12.571]]}, "structure_after_r2SCAN": {"cell_angstrom": [10.5, 10.5, 29.0], "elements": "O O O O O O Si O O O O Si O Si O O O O O O Si Si O O O Si O O Si Si O O Si O O O Si Si O O O Si O Si O Si O O O O O Si Si Si O O Si Si O Si O Si O Si O O O Si O O O Si O Hf Hf O O Hf O Hf Hf O O Hf O O Hf O O O O O Hf Hf Hf O O O O O O Hf O Hf O O O Hf O Hf O Hf Hf Hf O O Hf O O O O O O Hf O O O O O O O O Hf O O O Hf Hf O O Hf Hf O O Ce O O O Pm O O O Pm O Pm O Ce O O Pm O O Pm Pm O", "tags": "011100101001001010101011100101000010110010110100011001110010010011011101122211221122222221111111222122221222111221111121211112221121122121222111111111111111111111111", "positions_angstrom": [[5.513, 0.102, 5.322], [9.373, 0.783, 9.559], [5.566, 3.292, 15.871], [5.998, 6.978, 10.293], [1.048, 9.253, 6.086], [4.401, 6.578, 8.21], [4.358, 3.159, 9.376], [0.268, 1.223, 5.281], [3.672, 3.358, 13.04], [9.171, 1.807, 7.267], [7.974, 6.078, 5.153], [4.932, 3.958, 12.315], [6.774, 4.021, 6.131], [9.333, 6.546, 7.895], [7.796, 2.949, 9.804], [2.059, 8.61, 8.399], [1.645, 7.574, 10.729], [5.366, 3.629, 8.213], [9.376, 6.482, 9.46], [2.837, 3.448, 8.772], [5.079, 7.684, 9.164], [8.251, 4.642, 5.931], [4.824, 3.968, 10.674], [10.219, 6.203, 12.048], [3.632, 1.266, 17.437], [6.03, 10.327, 8.336], [4.247, 4.987, 6.168], [6.672, 0.327, 9.753], [10.263, 1.562, 8.42], [2.421, 8.738, 9.944], [8.074, 7.434, 7.34], [4.642, 2.486, 5.914], [9.298, 1.867, 5.647], [9.106, 3.44, 5.209], [9.156, 3.379, 12.621], [2.879, 0.58, 5.821], [7.944, 1.408, 10.086], [1.232, 6.244, 11.557], [4.71, 0.629, 7.795], [7.489, 8.835, 5.226], [10.481, 0.458, 13.663], [4.408, 0.924, 6.205], [7.547, 6.377, 12.207], [3.088, 1.006, 10.953], [7.22, 0.104, 7.283], [8.948, 0.078, 14.048], [5.75, 8.758, 8.099], [9.016, 5.047, 7.321], [2.831, 7.26, 6.265], [1.982, 2.264, 11.084], [2.169, 10.26, 10.433], [1.318, 0.357, 6.201], [1.547, 7.996, 6.992], [1.646, 3.414, 9.907], [2.189, 6.28, 12.888], [1.439, 4.828, 10.684], [7.268, 7.373, 5.906], [4.265, 6.544, 6.588], [7.8, 1.244, 11.729], [5.257, 3.793, 6.6], [1.049, 0.831, 7.738], [6.017, 6.763, 11.94], [5.643, 7.14, 5.946], [7.098, 10.354, 5.671], [4.207, 1.627, 9.951], [4.033, 8.536, 10.069], [0.276, 7.023, 7.274], [7.866, 2.49, 12.864], [0.501, 5.404, 14.643], [0.289, 2.946, 9.155], [8.124, 0.929, 5.009], [1.6, 6.58, 14.405], [2.168, 10.07, 19.839], [0.523, 1.818, 23.185], [0.523, 7.073, 23.183], [5.776, 2.971, 23.606], [5.846, 9.747, 19.955], [8.809, 8.544, 17.092], [9.277, 8.222, 23.608], [9.274, 9.658, 22.079], [0.4, 0.461, 19.385], [8.93, 1.9, 19.24], [2.268, 8.22, 23.609], [7.523, 7.074, 23.188], [7.523, 0.568, 21.598], [4.022, 0.568, 21.596], [2.273, 4.407, 22.086], [5.774, 8.222, 23.616], [9.274, 5.78, 23.556], [6.285, 1.924, 18.806], [7.316, 9.926, 17.739], [1.894, 1.238, 15.378], [7.116, 6.042, 16.484], [4.265, 4.693, 16.058], [9.841, 4.684, 16.169], [9.272, 4.583, 19.973], [7.527, 3.295, 21.792], [4.023, 5.82, 21.601], [0.526, 5.811, 21.604], [1.461, 2.039, 18.876], [0.525, 3.285, 21.794], [4.023, 7.07, 23.188], [5.77, 0.53, 23.553], [2.272, 9.655, 22.078], [7.484, 7.9, 15.678], [0.523, 8.535, 21.785], [2.276, 5.778, 23.558], [5.775, 4.411, 22.082], [5.528, 8.133, 12.703], [5.853, 8.26, 18.618], [0.068, 2.888, 15.751], [5.773, 9.659, 22.084], [9.277, 4.409, 22.085], [7.539, 0.426, 19.462], [7.538, 7.295, 18.223], [8.087, 4.388, 17.472], [1.859, 2.696, 16.934], [2.361, 4.604, 20.02], [2.271, 2.967, 23.614], [9.624, 6.792, 16.696], [4.024, 3.293, 21.797], [9.271, 9.882, 15.516], [0.716, 4.439, 17.678], [4.192, 5.371, 19.319], [5.806, 4.346, 19.944], [9.272, 0.528, 23.552], [4.024, 8.542, 21.799], [0.523, 0.561, 21.6], [0.749, 7.997, 14.41], [9.247, 9.804, 19.877], [7.522, 5.821, 21.604], [8.239, 5.271, 14.999], [7.705, 3.573, 19.2], [9.274, 2.97, 23.611], [5.771, 5.78, 23.556], [4.172, 7.385, 19.285], [7.524, 1.824, 23.181], [0.614, 5.396, 19.42], [7.522, 8.542, 21.797], [2.272, 0.526, 23.55], [4.022, 1.82, 23.182], [0.96, 10.022, 15.364], [1.159, 7.116, 18.838], [5.337, 5.811, 17.631], [4.556, 8.141, 15.022], [3.921, 0.477, 12.228], [5.474, 10.243, 14.543], [2.711, 9.134, 15.702], [1.403, 2.841, 13.747], [2.889, 6.51, 15.408], [0.466, 9.9, 17.486], [4.853, 8.872, 17.083], [8.666, 4.9, 10.794], [5.495, 6.2, 15.198], [5.619, 1.168, 16.482], [6.386, 3.186, 12.721], [6.001, 10.312, 12.574], [7.932, 1.42, 14.155], [2.617, 3.772, 15.444], [2.535, 8.636, 18.065], [3.536, 3.978, 17.893], [8.139, 9.46, 13.193], [9.0, 7.132, 13.847], [3.75, 1.811, 19.536], [5.092, 5.574, 12.508]]}, "notes_on_the_results": {"known_limit": "Where our DFT code holds a lanthanide's 4f shell in the core, it uses pslibrary's PAW files with an added f projector. That projector was set by agreement with VASP, so a repeat in VASP isn't wholly independent. "}, "run_times": ["melt and quench of 2 cells with the learned potential PET-MAD, 64 runs (165 atoms): 2,588 to 6,067 s each on 4 vCPUs (AMD EPYC, Intel Xeon).", "r²SCAN relaxation in our DFT code, 128 runs (165 atoms): 529 to 2,604 s each on 16 vCPUs (AMD EPYC, Intel Xeon).", "HSE06 single point in our DFT code, 4 runs (165 atoms): 817 to 1,322 s each on 16 vCPUs (AMD EPYC, Intel Xeon)."]}